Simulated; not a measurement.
{"formula": "CaLaY2Fe", "space_group": "P4/mmm", "property": "magnetocrystalline anisotropy and orbital moments", "method": {"name": "r²SCAN with spin–orbit coupling, in the projected form, by second variation, summed by tetrahedra", "program": "dft", "known_error": "On 20 ferromagnetic metals in our tests, given their measured structures and orders, it had the measured easy direction for 16 and the anisotropy constant within a factor of two for 10, but another order can reverse its sign. r²SCAN has no unique form for spins that can tilt. On 60 random magnets with small cells, in the DFT code but with smearing, older PAW data and coarser k-meshes, the spin–orbit part in its multicollinear form, which we trust less, differed from the projected form's by a median of 21%, and had the other sign for 6. In the projected form, second variation came within 10% of self-consistent runs for 56 of the 58 of those that had both."}, "notes": ["The anisotropy is for 0 K, and includes the dipolar energy. We haven't tested the orbital moments against measurements.", "The remaining notes are on the crystal's structure and ground state.", "r²SCAN puts the magnetic metals Cr, Fe and Co too low in energy beside many of their compounds, so one that has been made can seem unstable, most of all where that element is among its competing phases.", "r²SCAN can give a metal moments that are too large, or that the real one lacks, and can choose the wrong order."], "caution": "The crystal's structure or ground state is in some doubt; see the notes after the results.", "structure": {"cell": {"a": 5.484, "c": 5.434}, "sites": [["Ca", "1a", 0, 0, 0], ["La", "1c", 0.5, 0.5, 0], ["Y", "2e", 0, 0.5, 0.5], ["Fe", "1d", 0.5, 0.5, 0.5]], "relaxed_in": "r²SCAN", "starting_structure": "a calculated one from the Alexandria database"}, "values": {"anisotropy_constant_MJ_per_m3": 0.17, "anisotropy_energy_meV_per_magnetic_atom": 0.18, "easy_axis": "b", "hard_axis": "c", "direction_is_clear_of_the_k_point_error": true, "orbital_moments_μB": {"spins along b": {"Y": -0.012, "Fe": 0.042}, "spins along a": {"Y": -0.011, "Fe": 0.034}}}, "ground_state": {"method": "r²SCAN", "program": "dft", "energy_above_hull_meV_per_atom": 180, "magnetic_order": "antiferromagnetic"}, "notes_on_the_results": {"notes": ["In the calculated order, spins are opposed in all of the Fe–Fe pairs at 5.43 Å and in half at 5.48 Å. The real crystal's pattern can be another.", "Spin–orbit coupling is added to the collinear state by second variation. In r²SCAN the spin moments within atomic spheres are Y ±0.24 and 0.00; Fe ±1.54 μB.", "The easiest direction is b. Spins along a cost 0.176 meV per magnetic atom more, and along c, the hardest, 0.230. The barrier between the first two is K = 0.173 MJ/m³, to within about 0.015 from the k-points and how they are summed. The order has less symmetry than the crystal, and this is for the domain whose spins are reversed by the shortest step along b and kept by that along a.", "In meV per magnetic atom, the energy along a less that along b is made of +0.175 from spin–orbit coupling in second variation with smearing, −0.004 from removing the smearing and +0.006 from the dipolar fields between the atoms (without a sample's shape). Half the change in each element's spin–orbit energy is Ca +0.001, La +0.143, Y +0.009, Fe +0.002. That splits what two elements cause together equally between them, and would add up to the first part if second order were exact.", "Orbital moments are means over a site's atoms, projected on orthogonalised (Löwdin) atomic orbitals, in second variation, and positive where parallel to the atom's spin.", "The dipolar part is summed over the spin density of the run without spin–orbit coupling. It leaves out each atom's field on itself, taking an atom to be all the points that lie nearest to it.", "In its projected form, r²SCAN sees the spin density only along the direction that is being tested, so a tilt of the spins away from that direction has no exchange field.", "The finest k-mesh has 1,024 points. The directions' energies are summed on it by tetrahedra, which have no smearing but converge more slowly with the k-mesh. The density, the spin and orbital moments and the elements' shares have a Gaussian smearing of 0.1 eV. The PAW data and the cutoff, of 561 eV, are the defaults of the DFT code.", "The remaining notes are on the crystal's structure and ground state.", "In its magnetic order, a distortion strains the crystal by up to 1.6%, which is averaged out in the structure that is given."]}, "run_times": {"this_property": ["r²SCAN single point (10 atoms, 128 k-points, spin-polarised): 1.8 min on 4 vCPUs (Intel Xeon).", "NumPy and SciPy, dipolar sum over the spin density: 13 s on 4 vCPUs (Intel Xeon).", "r²SCAN single point with force-theorem magnetic anisotropy, continued from the converged state (10 atoms, 128 k-points, 1,024-point k-mesh for the non-self-consistent bands, spin-polarised): 6.7 min on 4 vCPUs (Intel Xeon).", "Together these used 35 vCPU-minutes."]}}